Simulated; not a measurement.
{"formula": "Na2Ca3PuS6", "space_group": "C2/m", "property": "magnetic ordering temperature, exchange couplings and magnons", "method": {"name": "r²SCAN fit to collinear orders' energies, with a classical Monte Carlo", "program": "The DFT code and UppASD 6.0.2", "known_error": "Our tests had too few crystals with such spins to give its error."}, "notes": ["These values belong to the calculated collinear order, which may well not be the real one, and another order would have others.", "The couplings are from the energies of collinear orders, with the relaxed crystal held. 10 runs were made, in cells of up to 24 atoms. The k-meshes have 40 to 50 points.", "The Curie–Weiss temperature is much rougher than an ordering temperature, and can have the wrong sign where couplings compete.", "With the same couplings, quantum spins S would have mean-field and Curie–Weiss temperatures (S + 1)/S times as large as these classical ones.", "The remaining notes are on the crystal's structure and ground state.", "A partly filled 5f shell has several states in r²SCAN, and a calculation can end in one that is up to 0.1 eV per atom above the lowest, with another gap and another ranking of the magnetic orders.", "r²SCAN puts the filled 5f levels of plutonium too high and the empty ones too low, so the real gap may be much wider than r²SCAN's.", "r²SCAN can choose the wrong magnetic order, or give one to a crystal that really has none."], "caution": "Some of these results are doubtful; see the notes after them.", "structure": {"cell": {"a": 6.959, "b": 12.024, "c": 6.942, "beta": 109.54}, "sites": [["Na", "4g", 0, 0.166, 0], ["Ca", "2c", 0, 0, 0.5], ["Ca", "4h", 0, 0.3293, 0.5], ["Pu", "2b", 0, 0.5, 0], ["S", "4i", 0.2698, 0, 0.2463], ["S", "8j", 0.2411, 0.3423, 0.2503]], "relaxed_in": "r²SCAN", "starting_structure": "a calculated one from the Alexandria database"}, "values": {"curie_temperature_K": null}, "ground_state": {"method": "r²SCAN", "program": "dft", "energy_above_hull_meV_per_atom": 17, "magnetic_order": "ferromagnetic", "kind_of_order_is_decided_in_this_method": false}, "notes_on_the_results": {"notes": ["Because of the f moments of Pu, none of the figures below is given as a value.", "They are fitted to E = −Σ J e·e over pairs of unit vectors, so a positive J favours parallel spins. There are 5 couplings, out to 9.0 Å, which take in those of longer bonds. They have as many terms as there are energies, so nothing tests the fit. The spins are Pu 4.0 μB, by the orders' net moments. Spin–orbit coupling is left out, and the functional describes the f moments of Pu badly, so what follows may be far from the truth.", "The chief couplings in meV, each with the first atom's number of such neighbours: Pu–Pu +0.16 (2 at 6.95 Å), −0.07 (2 at 6.95 Å), −0.05 (4 at 6.95 Å), +0.31 (2 at 8.02 Å), +0.16 (4 at 8.96 Å).", "All of one atom's couplings add up to: Pu +1.23 meV.", "In the model this order is stable against every small turn, so no spiral, canting or other order lies lower.", "In a classical Monte Carlo (UppASD) it orders at 3.2 K, against 4.8 K in mean field. In one direction the order has next to no stiffness, so the Monte Carlo's figure depends much on the shape of the sample that was simulated, and isn't given as a value. The Curie–Weiss temperature is +4.8 K for these classical spins.", "Magnons, by UppASD's linear spin-wave theory without anisotropy: their band is 1.6 meV wide, and the stiffness D of ħω = Dq² is 2.6 meV Å², the geometric mean of three principal values that run from 0.24 to 18. That is an exchange stiffness A of 0.02 pJ/m. But the long waves depend too much on distant couplings for that to be given as a value.", "The remaining notes are on the crystal's structure and ground state.", "The ground state's moments on plutonium are the spins alone, without the orbital moments that spin–orbit coupling brings. The real moments on plutonium, and their order, may be quite different, or they may vanish.", "The magnetic order is undecided, since the lowest states are too close to rank with confidence.", "The gap depends on the order: in r²SCAN and on the same k-points, another state, with opposed spins and no net moment, has a gap that is 0.12 eV wider."]}, "run_times": {"this_property": ["r²SCAN single point, 10 runs (24 atoms, spin-polarised): from 30 s (40 k-points) to 2.6 min (48 k-points) on 16 vCPUs (Intel Xeon), summing to 16 min.", "UppASD, classical Heisenberg Monte Carlo temperature scan with the model's ground state and spin waves (1 spin and 7 couplings per cell, supercells of some thousands of spins): 28 s on 16 vCPUs (AMD EPYC).", "Together these used 4.4 vCPU-hours."]}}